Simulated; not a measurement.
{"property": "how strain changes a hop's barrier", "host": "β-Si3N4", "formula": "Si3N4", "defect": "an interstitial Sn", "symbol": "Sn_i", "method": "Plane-wave PAW DFT, in a supercell of 168 sites with one k-point away from Γ, Gaussian smearing of 0.01 eV and no symmetry, at 0 K and without vibrations, dispersion or spin–orbit coupling. The starts are the lowest form and the highest saddle of the lowest path for long-range travel that a search with elastic bands had found in r²SCAN, without strain and with an older build. r²SCAN relaxed the atoms to 0.005 eV/Å without strain, and to 0.01 at each strain of the series. The saddle, to twice those forces, came from a minimum-mode search that tested its curvature and order once but not its ends, and was mostly followed by relaxations across that mode and our own Newton steps along it. HSE06 and PBEsol each moved the atoms again, without strain. Each method has its own lattice and elastic constants, and its cutoff's middle is 570 eV in r²SCAN, 510 eV in HSE06 and 510 eV in PBEsol. Each relaxed cell was searched for lower electronic states. A strained one starts from the unstrained structure and magnetic order, so another form may come lower under strain. Dipoles come from the stress less the perfect supercell's, averaged over the defect's own symmetry.", "known_error": "This kind missed its check against measurements. The main methods missed five measured migration volumes, all small, by 93% of their mean size on average. Only one was in a host with a gap, germanium, where r²SCAN has the right sign but over twice the size. No saddle's anisotropy was checked. A migration volume can depend on the supercell's size, mostly in oxides and Ge. In r²SCAN a larger supercell changed 13 of 77 migration volumes by over 10% and 0.5 Å³, with a median of 19% among those. Ten of them were among the 32 in oxides, and two among the five in Ge.", "definitions": "Strain and stress are positive in tension. The conventional cell's a lies along x and its b in the plane of x and y, and tensors are listed as xx, yy, zz, yz, xz and xy. The elastic dipole is minus the formation energy's slope in the strain, with the atoms' chemical potentials fixed. The relaxation volume is that energy's slope in the pressure, where 1 Å³ is 6.24 meV/GPa. It's the crystal's change of volume at a fixed number of sites. An atom's listed neighbours are only its nearest, and may leave out bonds that are over about a tenth longer. The barrier is the saddle's energy over the lowest form's, which needn't lie beside it, and leaves out the defect's formation. The migration dipole is the saddle's less the mean over the lowest form's orientations, and a positive migration volume means that pressure raises the barrier. Under biaxial strain the crystal is a film on the named plane with a free face, and under uniaxial stress a bar along the named direction with free sides, both by linear elasticity.", "notes": ["This charge needn't be the stable one at a given Fermi level.", "Without strain, one such path runs only along one line, or any equivalent one, and the search found none as low that spreads further."], "host_crystal": {"space_group": "P6_3/m", "a_b_c_Å": {"r²SCAN": [7.605, 7.605, 2.906], "HSE06": [7.598, 7.598, 2.903], "PBEsol": [7.624, 7.624, 2.91]}, "volume_per_atom_Å3": {"r²SCAN": 10.4, "HSE06": 10.36, "PBEsol": 10.46}, "bulk_modulus_GPa": {"r²SCAN": 254, "HSE06": 257, "PBEsol": 241}, "elastic_constants_in_r²SCAN_GPa": {"C11": 436, "C12": 197, "C13": 113, "C33": 569, "C44": 109, "C66": 120}, "band_gap_eV": {"r²SCAN": 4.99, "HSE06": 5.78, "PBEsol": 4.18}, "gap_under_pressure_meV_per_GPa": {"r²SCAN": 14.4, "HSE06": 13.8, "PBEsol": 13.3}}, "lowest_form": {"charge": 0, "net_spin_μB": 0, "structure_in_r²SCAN": {"point_group_within_0.1_Å": "-3", "in_words": "One Sn lies between the sites, with 6 N at 2.62 Å and 6 Si at 2.86 Å.", "nearest_atoms_Å": ["Sn 0.00 0.00 0.00", "N -1.42 -2.09 0.70", "N 1.10 -2.28 -0.70", "N -2.52 0.19 -0.70", "N 2.52 -0.19 0.70", "N 1.42 2.09 -0.70", "N -1.10 2.28 0.70", "Si -2.26 -1.57 -0.75", "Si -2.50 1.17 0.75", "Si 2.50 -1.17 -0.75", "Si -0.23 2.75 -0.75", "Si 2.26 1.57 0.75", "Si 0.23 -2.75 0.75"]}, "Bader_charges_and_volumes_in_r²SCAN": "Sn +0.19 e and 23.5 Å³; the perfect host's N -2.41 e and 15.9 Å³; the perfect host's Si +3.22 e and 3.1 Å³", "elastic_dipole_eV": {"r²SCAN": [16.2, 16.2, 4.5, 0.0, 0.0, 0.0], "HSE06": [15.5, 15.5, 4.1, 0.0, 0.0, 0.0], "PBEsol": [13.6, 13.6, 4.9, 0.0, 0.0, 0.0]}, "relaxation_volume_Å3": {"r²SCAN": 7.9, "HSE06": 7.5, "PBEsol": 7.3}}, "saddle": {"charge": 0, "net_spin_μB": 0, "structure_in_r²SCAN": {"point_group_within_0.1_Å": "-6", "in_words": "One Sn lies between the sites, with 3 N at 2.50 Å, 3 Si at 2.83 Å and 6 N at 2.92 to 2.94 Å.", "nearest_atoms_Å": ["Sn 0.00 0.00 0.00", "N 1.11 -2.24 -0.01", "N -2.50 0.16 -0.01", "N 1.39 2.08 -0.01", "Si -2.32 -1.62 -0.01", "Si 2.57 -1.20 -0.01", "Si -0.25 2.82 -0.01", "N -1.45 -2.10 1.43", "N 2.55 -0.21 1.43", "N -1.09 2.31 1.43", "N 2.54 -0.21 -1.45", "N -1.09 2.31 -1.45", "N -1.46 -2.10 -1.45"]}, "Bader_charges_and_volumes_in_r²SCAN": "Sn +0.17 e and 23.6 Å³", "elastic_dipole_eV": {"r²SCAN": [16.3, 16.3, 2.5, 0.0, 0.0, 0.0], "HSE06": [15.5, 15.5, 2.3, 0.0, 0.0, 0.0], "PBEsol": [13.6, 13.6, 2.6, 0.0, 0.0, 0.0]}, "relaxation_volume_Å3": {"r²SCAN": 7.6, "HSE06": 7.1, "PBEsol": 6.8}}, "hop": {"largest_moves_between_its_ends": "Sn by (0.0, 0.0, -1.4) Å", "barrier_eV": {"r²SCAN": 0.07, "HSE06": 0.08, "PBEsol": 0.08}, "migration_dipole_eV": {"r²SCAN": [0.1, 0.1, -2.0, 0.0, 0.0, 0.0], "HSE06": [0.0, 0.0, -1.8, 0.0, 0.0, 0.0], "PBEsol": [0.0, 0.0, -2.3, 0.0, 0.0, 0.0]}, "migration_volume_Å3": {"r²SCAN": -0.4, "HSE06": -0.4, "PBEsol": -0.5}, "slopes_of_the_barrier": {"meV_per_%_of_biaxial_strain": {"(0 0 1)": {"r²SCAN": -9, "HSE06": -7, "PBEsol": -10}}, "meV_per_%_of_strain_under_uniaxial_stress": {"[1 0 0]": {"r²SCAN": -3, "HSE06": -2, "PBEsol": -3}}}, "classical_rates_with_an_assumed_prefactor_of_1e13_per_s": {"at_400_°C": "A method's barrier is under 3 kT, so such a rate doesn't apply.", "at_1000_°C": "A method's barrier is under 3 kT, so such a rate doesn't apply."}}, "agreement_of_the_methods": "Each of the defect's volumes and slopes has 3 methods. Of the 3 that aren't close to zero, they agree on every sign, and their range is a median 10% of the largest size. With r²SCAN in a supercell of 336 sites with its own shape and k-point, the migration volume is -0.3 Å³ against -0.4, which differs by 1% of the host's volume per atom. Its dipole's components change by up to 0.1 eV and its principal values by 0.1, of at most 2.0. The barrier there is 0.09 eV against 0.07, a change of 25%.", "series_in_r²SCAN": {"hydrostatic_pressure": {"volume_change_%": [-1.5, 0.0, 1.5], "pressure_GPa": [3.93, 0.0, -3.69], "lowest_form": {"change_in_formation_energy_meV": [191, 0, -186], "mean_distance_from_Sn_to_its_6_nearest_N_Å": [2.612, 2.622, 2.632]}, "saddle": {"change_in_formation_energy_meV": [183, 0, -178], "mean_distance_from_Sn_to_its_3_nearest_N_Å": [2.492, 2.501, 2.51]}, "barrier_eV": [0.065, 0.073, 0.082]}, "biaxial_strain_on_(0 0 1)": {"strain_%": [-2.0, -1.0, 0.0, 1.0, 2.0], "stress_GPa": [-12.22, -6.0, 0.0, 5.76, 11.26], "volume_change_per_unit_strain": 1.6, "lowest_form": {"change_in_formation_energy_meV": [642, 314, 0, -300, -585], "mean_distance_from_Sn_to_its_6_nearest_N_Å": [2.59, 2.606, 2.622, 2.639, 2.657]}, "saddle": {"change_in_formation_energy_meV": [661, 323, 0, -308, -602], "mean_distance_from_Sn_to_its_3_nearest_N_Å": [2.466, 2.484, 2.501, 2.519, 2.538]}, "barrier_eV": [0.092, 0.083, 0.073, 0.065, 0.057]}, "uniaxial_stress_along_[1 0 0]": {"strain_%": [-1.0, 0.0, 1.0], "stress_GPa": [-3.38, 0.0, 3.43], "volume_change_per_unit_strain": 0.46, "lowest_form": {"change_in_formation_energy_meV": [64, 0, -107], "mean_distance_from_Sn_to_its_6_nearest_N_Å": [2.621, 2.622, 2.629]}, "saddle": {"change_in_formation_energy_meV": [87, 0, -96], "mean_distance_from_Sn_to_its_3_nearest_N_Å": [2.497, 2.501, 2.507]}, "barrier_eV": [0.096, 0.073, 0.084]}}, "run_times": ["r²SCAN relaxation and search for lower states of the perfect supercell, in the DFT code (168 atoms): 95 s on 8 vCPUs (AMD EPYC).", "r²SCAN relaxation and search for lower states, in the DFT code (169 atoms): 172 s on 8 vCPUs (AMD EPYC).", "r²SCAN relaxations and searches for lower states under strain of the perfect supercell, in the DFT code, 3 runs (168 atoms): 158 to 314 s each on 8 vCPUs (AMD EPYC).", "r²SCAN relaxations and searches for lower states under strain, in the DFT code (169 atoms): 1,849 s on 8 vCPUs (Intel Xeon).", "r²SCAN saddle search and search for lower states, in the DFT code (169 atoms): 506 s on 8 vCPUs (AMD EPYC).", "r²SCAN saddle searches and searches for lower states under strain, in the DFT code (169 atoms): 1,332 s on 8 vCPUs (AMD EPYC).", "HSE06 relaxation and search for lower states of the perfect supercell, in the DFT code (168 atoms): 25 s on one H200.", "HSE06 relaxation and search for lower states, in the DFT code (169 atoms): 27 s on one H200.", "HSE06 saddle search and search for lower states, in the DFT code (169 atoms): 25 s on one H200.", "PBEsol relaxation and search for lower states of the perfect supercell, in the DFT code (168 atoms): 61 s on 8 vCPUs (AMD EPYC).", "PBEsol relaxation and search for lower states, in the DFT code (169 atoms): 77 s on 8 vCPUs (AMD EPYC).", "PBEsol saddle search and search for lower states, in the DFT code (169 atoms): 76 s on 8 vCPUs (AMD EPYC).", "r²SCAN relaxation and search for lower states of the perfect supercell, in the DFT code (336 atoms): 179 s on 16 vCPUs (AMD EPYC).", "r²SCAN relaxation and search for lower states, in the DFT code (337 atoms): 478 s on 16 vCPUs (AMD EPYC).", "r²SCAN saddle search and search for lower states, in the DFT code (337 atoms): 494 s on 16 vCPUs (AMD EPYC)."]}